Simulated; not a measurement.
{"formula": "Fe3Pt4Zn", "space_group": "Pmmm", "property": "Bader charges", "method": {"name": "r²SCAN, with Bader's analysis of the density", "program": "our DFT code", "known_error": "In our tests on over 100 crystals, our DFT code's and VASP's mean charges of an element differed by 0.01 e in the median, and by about 0.3 e at most, in perchlorates, where our DFT code's match a calculation with all the electrons."}, "notes": ["Sites are numbered by element in the order of the structure's list, and are given only where an element's atoms differ by 0.05 e or more.", "A Bader charge is not an oxidation state: in a salt it's usually smaller, and in an alloy it also counts how the atoms share the space.", "Our own script averages the atoms' charges, and gives any maximum of the density on a bond between two like atoms of a non-metal or metalloid to those atoms.", "Electrons between the atoms, as in an electride, count as an atom's unless the density has a maximum there.", "The values leave out spin–orbit coupling.", "The remaining notes are on the crystal's structure and ground state.", "r²SCAN puts the magnetic metals Cr, Fe and Co too low in energy beside many of their compounds, so one that has been made can seem unstable, most of all where that element is among its competing phases.", "r²SCAN can give a metal moments that are too large, or that the real one lacks, and can choose the wrong order."], "caution": "The crystal's structure or ground state is in some doubt; see the notes after the results.", "values": {"mean_charges_e": {"Fe": 0.85, "Pt": -0.79, "Zn": 0.61}, "charges_of_unlike_sites_e": {"Pt1": -0.83, "Pt2": -0.75, "Pt3": -0.79}, "mean_basin_volumes_Å3": {"Fe": 9.9, "Pt": 18.1, "Zn": 10.2}}, "structure": {"cell": {"a": 3.581, "b": 3.959, "c": 7.917}, "sites": [["Fe", "1a", 0, 0, 0], ["Fe", "2r", 0, 0.5, 0.25], ["Pt", "1f", 0.5, 0.5, 0], ["Pt", "1h", 0.5, 0.5, 0.5], ["Pt", "2s", 0.5, 0, 0.247], ["Zn", "1c", 0, 0, 0.5]], "relaxed_in": "r²SCAN", "starting_structure": "a calculated one from the Alexandria database"}, "ground_state": {"method": "r²SCAN", "program": "our DFT code", "energy_above_hull_meV_per_atom": 35, "magnetic_order": "antiferromagnetic"}, "notes_on_the_results": {"notes": ["The remaining notes are on the crystal's structure and ground state.", "Against the structure on which the magnetic orders were first compared, the lowest one's relaxation strains the crystal by up to 1.8% and shifts atoms by up to 0.05 Å."]}, "run_times": {"this_property": ["Our DFT code, r²SCAN single point with Bader charges (16 atoms, 400 k-points, spin-polarised): 45 s on 16 vCPUs (AMD EPYC)."]}}